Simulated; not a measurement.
{"title": "Selective deposition: a molecule's loss from a full layer of aniline on bare TiN(100), by H₂O [water]", "notation": "A star marks what is bound to the surface. Where an atom or a bond is called the face's, it may be the layer's.", "scope": "Only a few sorts of loss were searched, and “the by-product” is whatever leaves the layer. The co-reactant has to react within the layer. Any that splits elsewhere on the metal and diffuses in is left out. No other isomer of what leaves was searched.", "series": [{"series": "Selective deposition: a molecule's loss from a layer of aniline on each surface, by H₂O [water]", "what_changes": "the surface"}, {"series": "Selective deposition: a molecule's loss from a layer of each inhibitor on bare TiN(100), by H₂O [water]", "what_changes": "the inhibitor"}, {"series": "Selective deposition: a molecule's loss from a layer of aniline on bare TiN(100), by each co-reactant", "what_changes": "the co-reactant"}], "method": {"slab": "The slab was cut from the bulk crystal, with 4 atomic layers. The lowest 2 are held at the bulk's places. Its pattern was then repeated in a wider cell. It carries a layer of C₆H₆N from aniline, held by N–Ti bonds (aniline → C₆H₆N* + ½ H₂), with 8 in the cell, or 4.5 per nm². Learned potentials proposed that packing, and it's full by our own criterion. For each sort of loss up to three molecules were tried, from the half that the potential finds better held (or the nearest pairs, for a disulfide), and the easiest is given. A weaker one may go sooner, and the last ones later. For this record DFT relaxed all but the 80 held atoms of the slab's 264 (Ti₈₀C₄₈H₄₈N₈₈), in a periodic cell of 13.36 by 13.36 Å at 90° (1.78 nm²) that is 27.5 Å high.", "dft": "Plane-wave PAW DFT, with a cutoff of 540 eV (around which the plane waves fade out), a 2×2 mesh of k-points shifted from Γ by 0.5 and 0.5 of a step, Gaussian smearing of 0.2 eV and a dipole correction. Each gas is one molecule in a box, at the same cutoff. Structures were converged on r²SCAN+rVV10's own forces, to 0.03 eV/Å unless a doubt says otherwise, by our optimiser, in which a learned potential only chooses the next point. Each energy is then a single point with a search for lower electronic states, magnetic ones included. The values in optB88-vdW, rev-vdW-DF2 and RPBE are such single points on r²SCAN+rVV10's structures, and not those methods' own minima or saddles. RPBE has no dispersion term, so can put a state that dispersion binds, as it does a large adsorbed molecule, far too high.", "search_for_poses": "The bound state is the lowest unreacted one that the searches for reactions met, so only places near the reacting sites were tried.", "search_for_reactions": "The sorts of reaction were chosen by rule, from the molecule's groups and the face's sites. Each was searched with the potential PET-MAD (PET-MAD-S 1.6, learned from r²SCAN without spin), with D3(BJ) added, from many docked starts at a few sites of each kind, by climbing from half-made bonds and by driving them. DFT followed the likeliest paths of the likeliest sorts, going by their tops and by how firmly their products are held. A product is its own path's, and a lower one may lie at another site. A saddle has a negative curvature in DFT, and was followed down on both sides. No barrier was searched for between the gas, the bound state and a path's own start. A lower path, or another reaction altogether, may exist.", "warnings": "The optimiser's points go through the program's interface for dynamics, which can warn of a trajectory's energy whenever the search jumps to an unrelated structure. A real change of electronic state at a given structure shows against its single point, and is then listed as a doubt.", "states": "All of these are r²SCAN+rVV10's, unless a key names another method. An atom's number is its place in the cell, and a bonded neighbour is any atom within about 1.3 times the sum of the covalent radii, which at a saddle can be a mere contact. Energies count from the surface before the step, with any arriving gas far away. An imaginary wavenumber is from DFT's curvature along a direction that the optimiser's model gave, so its size is a lower limit. Where a molecule has no bound empty level, its LUMO is a state of its box. A d band's centre is taken from 10 eV below the Fermi level to 5 eV above. The dipole is the whole cell's, and is positive where its positive end is on top. Lists of vibrations hold the other atoms still, and so can give a smaller imaginary one. Positions are those of the molecule and the atoms that hold it, with the vacuum along +z."}, "known_errors": ["This method's transition states missed our check against measurements: r²SCAN+rVV10 put 18 of 19, mostly of small molecules on silicon and metals, lower against the gas than experiments do, and was off by 0.38 eV on average (76% of their mean size, or 3.7 decades in a rate at 250 °C), and rev-vdW-DF2 by 0.30 eV (59%). A second check judged r²SCAN+rVV10's mean errors by pass marks that we fixed beforehand. Its measurements are mostly of small molecules, and its desorptions mostly of weakly bound ones, near 200 K. The 55 free-energy barriers to desorption from metals were 22% off, mostly too high, which passes, but is no better than guessing one value for all (rev-vdW-DF2 was 30% off, mostly too low, and misses). Without Au and Ag r²SCAN+rVV10's error is 32%, which would miss. The 31 on bare oxides and graphite were 18% off, which passes (rev-vdW-DF2 was 29% off, and misses). The 20 prefactors of desorption were 1.5 decades off, mostly too high, which only just passes, but is no better than guessing one value for all. The 16 free-energy barriers to a first reaction on metals were 26% off, mostly too low, which misses (rev-vdW-DF2 was 26% off, mostly too low, and misses). The 14 free-energy barriers to a layer's decomposition on metals were 51% off, mostly too high, which misses, and is no better than guessing one value for all (rev-vdW-DF2 was 50% off, and misses). The worst was four times too high, in a perfect layer that left its fragments no free site, and 3 more layers gave no value. The 10 chances that a precursor reacts at a collision were 4.2 decades off, too high in 8, which misses, and is no better than guessing one value for all (rev-vdW-DF2 was 4.0 decades off, too high in 8, and misses). About half of those references are our estimates from the dose that saturates a face, whereas the calculation is for its best site. The 12 chances that H₂ or CH₄ reacts at a collision with a metal were 1.6 decades off, too high in 12, which passes (rev-vdW-DF2 was 1.0 decades off, too high in 10, and passes). The 43 full layers' densities were 27% off, which misses. On metals the outcome was right for 42 of 43 molecules that react on heating, and 18 of 27 that leave whole, which misses. Another 5 of its slowest cases hadn't ended. No rate was checked for a precursor of Mo, Ru or Hf, on a native oxide, or for any precursor on a layer.", "Outside the rates, energies are electronic ones, extrapolated to no smearing, with no zero-point, thermal or entropy terms and no spin–orbit coupling. They hold for this slab and coverage, and the slab's size wasn't varied for this case.", "The layer is one small, perfect patch, and its neighbours' rearranging adds noise to every energy. A molecule beside a gap, a step or an earlier loss may go much sooner. One that has made further bonds to the face or to its neighbours, which this layer leaves out, may go much later.", "These are calculated steps on ideal slabs, and no forecast of whether or where a film grows, even where the methods agree. A rule that we built on such steps called 22 of 50 published cases of selective deposition rightly (44%), where always saying “no selectivity” gets 25."], "binding": {"value": {"quantity": "adsorption energy, which is negative where it binds. With its sign turned it's the barrier to desorption, if none lies in the way of adsorption", "eV": {"r²SCAN+rVV10": -1.31, "optB88-vdW": -1.17, "rev-vdW-DF2": -1.13, "RPBE": -0.29}, "agreement": "The slab's 3 methods with dispersion agree on the sign, and span 0.18 eV, or 14% of r²SCAN+rVV10's value. RPBE, without dispersion, has the same sign as r²SCAN+rVV10."}, "held_by": "1 bond between its O and the face's Ti and 2 hydrogen bonds between its H and the face's N", "shortest_distances_Å": {"its O to the face's Ti": 2.11, "its H to the face's N": 1.73}, "its_most_stretched_bond": "O–H, by 4%", "states": {"the surface alone": {"bonded_neighbours_Å": {"Ti130": "N110 1.98, N160 2.10, N154 2.11, N153 2.12, N148 2.12", "N226": "H233 1.02, C227 1.38, Ti136 1.98"}, "bader_charges_e": {"Ti130": 1.87, "N226": -1.29}, "work_function_eV": 3.66, "d_band_centres_from_the_fermi_level_eV": {"Ti130": 0.57}, "dipole_e_Å": -1.15}, "the free molecule": {"bonded_neighbours_Å": {"O265": "H266 0.96, H267 0.96", "H267": "O265 0.96"}, "bader_charges_e": {"O265": -1.13, "H267": 0.57}, "homo_lumo_gap_eV": {"r²SCAN+rVV10": 7.22}}, "the bound molecule": {"bonded_neighbours_Å": {"Ti130": "N110 2.08, N160 2.10, N153 2.12, N154 2.13, N148 2.13, O265 2.11", "N226": "H233 1.02, C227 1.40, Ti136 2.04", "O265": "H266 0.98, H267 1.00, Ti130 2.11", "H267": "O265 1.00"}, "bader_charges_e": {"Ti130": 1.95, "N226": -1.31, "O265": -1.24, "H267": 0.61, "sum over the atoms from the gas": -0.02}, "work_function_eV": 3.63, "dipole_e_Å": -1.12}}, "vibrations": {"method": "r²SCAN+rVV10, harmonic, with imaginary wavenumbers written as negative", "moving_atoms": "H4N2O", "zero_point_energy_less_the_reactants_eV": 0.11, "wavenumbers_per_cm": [3439, 3424, 3375, 2977, 1642, 1334, 1327, 936, 909, 875, 811, 702, 683, 548, 506, 467, 390, 313, 267, 239, 177]}, "positions_Å": "N110 5.34 9.36 10.24; Ti130 5.34 9.34 12.32; Ti136 6.66 6.65 12.47; N148 6.00 11.37 12.35; N153 4.65 7.34 12.35; N154 7.36 8.68 12.31; N160 3.35 10.02 12.32; N226 6.65 6.80 14.51; C227 6.00 6.26 15.63; H233 7.44 7.36 14.84; O265 5.46 9.24 14.42; H266 6.21 9.82 14.67; H267 5.79 8.31 14.55"}, "reactions": [{"sort": "the group's replacement by the co-reactant", "equation": "C₆H₆N* + H₂O → aniline + OH*", "reacting_bonds": {"where_the_path's_search_began": "at a Ti atom bonded to six N, for the first molecule that was tried", "bonds_to_form": ["H266–N239"], "bonds_to_break": ["O265–H266"], "pairs_that_the_search_drew_together": ["O265–Ti131"], "bonds_free_to_break_or_stay": ["N239–Ti131"]}, "outcome": "One saddle was found on the path. The product has a lower form, which a learned potential found and DFT relaxed, and the way to it wasn't calculated.", "values": [{"quantity": "barrier, from the bound molecule to the highest saddle", "eV": {"r²SCAN+rVV10": 0.16, "optB88-vdW": 0.16, "rev-vdW-DF2": 0.14, "RPBE": 0.14}, "agreement": "The slab's 3 methods with dispersion span 0.02 eV, or 12% of r²SCAN+rVV10's value."}, {"quantity": "energy of the highest saddle, from the reactants apart", "eV": {"r²SCAN+rVV10": -1.15, "optB88-vdW": -1.0, "rev-vdW-DF2": -0.99, "RPBE": -0.15}, "agreement": "The slab's 3 methods with dispersion agree on the sign, and span 0.16 eV, or 14% of r²SCAN+rVV10's value. RPBE, without dispersion, has the same sign as r²SCAN+rVV10."}, {"quantity": "reaction energy with all the products on the surface, from the reactants apart", "eV": {"r²SCAN+rVV10": -1.43, "optB88-vdW": -1.3, "rev-vdW-DF2": -1.23, "RPBE": -0.46}, "agreement": "The slab's 3 methods with dispersion agree on the sign, and span 0.20 eV, or 14% of r²SCAN+rVV10's value. RPBE, without dispersion, has the same sign as r²SCAN+rVV10."}, {"quantity": "reaction energy with the by-product in the gas, from the reactants apart", "eV": {"r²SCAN+rVV10": 0.3, "optB88-vdW": 0.52, "rev-vdW-DF2": 0.34, "RPBE": -0.41}, "agreement": "The slab's 3 methods with dispersion agree on the sign, and span 0.22 eV, or 73% of r²SCAN+rVV10's value. RPBE, without dispersion, has the opposite sign to r²SCAN+rVV10."}, {"quantity": "the same, with the product in its settled form", "eV": {"r²SCAN+rVV10": 0.02, "optB88-vdW": 0.26, "rev-vdW-DF2": 0.1, "RPBE": -0.32}, "agreement": "The slab's 3 methods with dispersion agree on the sign, and span 0.24 eV."}, {"quantity": "desorption energy of the by-product, which includes the surface's relaxation afterwards, with no barrier searched for", "eV": {"r²SCAN+rVV10": 1.73, "optB88-vdW": 1.82, "rev-vdW-DF2": 1.57, "RPBE": 0.05}, "agreement": "The slab's 3 methods with dispersion agree on the sign, and span 0.25 eV, or 14% of r²SCAN+rVV10's value. RPBE, without dispersion, has the same sign as r²SCAN+rVV10."}], "states": [{"state": "the path's start", "is": "a minimum", "energy_eV": -1.31, "lengths_Å": {"H266–N239": 2.03, "O265–H266": 0.98, "O265–Ti131": 3.54, "N239–Ti131": 2.01}, "bonded_neighbours_Å": {"Ti131": "N239 2.01, N155 2.11, N149 2.12, N154 2.13, N148 2.16, N111 2.24", "N239": "H246 1.02, C240 1.38, Ti131 2.01", "O265": "H266 0.98, H267 1.00, Ti130 2.11", "H266": "O265 0.98"}, "bader_charges_e": {"Ti131": 1.99, "N239": -1.31, "O265": -1.24, "H266": 0.61, "sum over the atoms from the gas": -0.02}, "work_function_eV": 3.63, "dipole_e_Å": -1.12, "other_bonds_since_the_reactants": "Ti130–O265 formed"}, {"state": "the saddle", "is": "a saddle", "energy_eV": -1.15, "lengths_Å": {"H266–N239": 1.33, "O265–H266": 1.19, "O265–Ti131": 3.41, "N239–Ti131": 2.13}, "angles_deg": {"O265–H266–N239": 176, "Ti131–N239–H266": 95}, "imaginary_wavenumber_per_cm": 902, "bonded_neighbours_Å": {"Ti131": "N155 2.10, N149 2.11, N154 2.13, N239 2.13, N148 2.16, N111 2.16", "N239": "H246 1.02, H266 1.33, C240 1.40, Ti131 2.13", "O265": "H267 0.97, H266 1.19, Ti130 2.00", "H266": "O265 1.19, N239 1.33"}, "bader_charges_e": {"Ti131": 1.97, "N239": -1.28, "O265": -1.22, "H266": 0.57}, "work_function_eV": 3.63, "dipole_e_Å": -1.12, "other_bonds_since_the_reactants": "Ti130–O265 formed"}, {"state": "the path's end", "is": "a minimum", "energy_eV": -1.43, "lengths_Å": {"H266–N239": 1.04, "O265–H266": 1.83, "O265–Ti131": 3.6, "N239–Ti131": 2.25}, "bonded_neighbours_Å": {"Ti131": "N155 2.10, N149 2.11, N111 2.11, N154 2.13, N148 2.16, N239 2.25", "N239": "H246 1.02, H266 1.04, C240 1.44, Ti131 2.25", "O265": "H267 0.96, Ti130 1.86", "H266": "N239 1.04"}, "bader_charges_e": {"Ti131": 1.93, "N239": -1.2, "O265": -1.2, "H266": 0.47}, "work_function_eV": 3.54, "dipole_e_Å": -1.03, "other_bonds_since_the_reactants": "Ti130–O265 formed"}, {"state": "the surface after the step", "is": "a minimum", "lengths_Å": {"O265–Ti131": 3.66}, "bonded_neighbours_Å": {"Ti131": "N111 1.99, N149 2.10, N154 2.11, N148 2.12, N155 2.12", "O265": "H267 0.96, Ti130 1.82"}, "bader_charges_e": {"Ti131": 1.86, "O265": -1.16}, "work_function_eV": 3.67, "dipole_e_Å": -1.16, "other_bonds_since_the_reactants": "Ti130–O265 formed"}, {"state": "the leaving gas", "is": "a molecule of C₆H₇N", "lengths_Å": {"H266–N239": 1.01}, "bonded_neighbours_Å": {"N239": "H266 1.01, H246 1.01, C240 1.39", "H266": "N239 1.01"}, "bader_charges_e": {"N239": -1.15, "H266": 0.39}, "homo_lumo_gap_eV": {"r²SCAN+rVV10": 4.29}}, {"state": "the settled product", "bonded_neighbours_Å": {"Ti131": "N111 1.99, N149 2.11, N154 2.11, N148 2.11, N155 2.12", "O265": "H267 0.97, Ti130 1.80"}, "bader_charges_e": {"Ti131": 1.86, "O265": -1.17}, "work_function_eV": 3.65, "dipole_e_Å": -1.14}], "vibrations_at_its_top": {"method": "r²SCAN+rVV10, harmonic, with imaginary wavenumbers written as negative", "moving_atoms": "C6H9N2O", "zero_point_energy_less_the_reactants_eV": 0.01, "wavenumbers_per_cm": [3551, 3418, 3402, 3195, 3180, 3163, 3149, 3109, 1668, 1625, 1605, 1516, 1481, 1395, 1373, 1350, 1336, 1273, 1239, 1183, 1160, 1088, 1036, 1008, 998, 972, 928, 894, 887, 847, 800, 785, 744, 735, 685, 638, 615, 587, 553, 512, 497, 484, 455, 413, 312, 260, 220, 200, 172, 146, 119, 92, 65, -882]}, "positions_Å": {"the saddle": "N111 8.02 10.68 10.25; Ti130 5.33 9.34 12.37; Ti131 8.04 10.68 12.42; N148 6.00 11.38 12.34; N149 8.69 12.69 12.35; N154 7.37 8.67 12.29; N155 10.03 10.02 12.37; N239 7.76 10.60 14.53; C240 8.35 9.94 15.62; C241 9.11 8.78 15.47; C242 9.55 8.04 16.56; C243 9.26 8.48 17.85; C244 8.54 9.65 18.02; C245 8.08 10.37 16.93; H246 7.50 11.54 14.82; H247 9.41 8.46 14.47; H248 10.12 7.13 16.40; H249 9.61 7.90 18.70; H250 8.31 10.01 19.02; H251 7.49 11.27 17.08; O265 5.54 9.41 14.36; H266 6.58 9.99 14.48; H267 5.70 8.49 14.66", "the surface after the step": "N111 8.02 10.68 10.24; Ti130 5.36 9.35 12.57; Ti131 8.02 10.70 12.23; N148 6.02 11.36 12.32; N149 8.69 12.69 12.35; N154 7.37 8.69 12.32; N155 10.02 10.02 12.39; O265 5.38 9.37 14.38; H267 5.26 8.66 15.03"}}], "run_times": ["r²SCAN+rVV10 relaxation, with the learned potential PET-MAD choosing the steps, 6 runs (253 to 267 atoms): 296 to 2,275 s each on 16 vCPUs (AMD EPYC, Intel Xeon).", "r²SCAN+rVV10 single point, with a search for lower electronic states, 9 runs (253 to 267 atoms): 1,169 to 2,903 s each on 16 vCPUs (AMD EPYC, Intel Xeon).", "r²SCAN+rVV10 relaxation of a molecule in the DFT code, with the learned potential PET-MAD choosing the steps, 2 runs (3 to 14 atoms): 14 to 44 s each on 8 vCPUs (AMD EPYC, Intel Xeon).", "r²SCAN+rVV10 single point of a molecule in the DFT code, with a search for lower electronic states, 2 runs (3 to 14 atoms): 15 to 69 s each on 8 vCPUs (AMD EPYC, Intel Xeon).", "search for the step's paths with the learned potential PET-MAD and D3(BJ) (267 atoms): 6,891 s on 32 vCPUs (AMD EPYC).", "r²SCAN+rVV10 search for saddles and their ends in the DFT code, with the learned potential PET-MAD choosing the steps (267 atoms): 5,906 s on 16 vCPUs (Intel Xeon).", "anneals by molecular dynamics, and relaxations with a learned potential, and not DFT (253 atoms): 119 s on one shared H100.", "rev-vdW-DF2 single point, with a search for lower electronic states, 2 runs (253 to 264 atoms): 333 to 804 s each on 16 vCPUs (AMD EPYC, Intel Xeon).", "optB88-vdW single point, with a search for lower electronic states, 2 runs (253 to 264 atoms): 746 to 921 s each on 16 vCPUs (Intel Xeon).", "RPBE single point, with a search for lower electronic states, 2 runs (253 to 264 atoms): 822 to 1,742 s each on 16 vCPUs (Intel Xeon).", "rev-vdW-DF2 single point of a molecule in the DFT code, with a search for lower electronic states, 2 runs (3 to 14 atoms): 9 to 40 s each on 8 vCPUs (AMD EPYC, Intel Xeon).", "optB88-vdW single point of a molecule in the DFT code, with a search for lower electronic states, 2 runs (3 to 14 atoms): 16 to 39 s each on 8 vCPUs (AMD EPYC, Intel Xeon).", "RPBE single point of a molecule in the DFT code, with a search for lower electronic states, 2 runs (3 to 14 atoms): 6 to 26 s each on 8 vCPUs (AMD EPYC, Intel Xeon).", "rev-vdW-DF2 single points on 4 structures in the DFT code, with a search for lower electronic states (267 atoms): 3,869 s on 16 vCPUs (Intel Xeon).", "optB88-vdW single points on 4 structures in the DFT code, with a search for lower electronic states (267 atoms): 5,097 s on 16 vCPUs (Intel Xeon).", "RPBE single points on 4 structures in the DFT code, with a search for lower electronic states (267 atoms): 4,582 s on 16 vCPUs (Intel Xeon).", "r²SCAN+rVV10 force constants by finite differences in the DFT code, 10 runs (253 to 267 atoms): 1,354 to 12,349 s each on 16 vCPUs (AMD EPYC, Intel Xeon).", "r²SCAN+rVV10 force constants by finite differences in the DFT code, 2 runs (3 to 14 atoms): 57 to 656 s each on 8 vCPUs (AMD EPYC, Intel Xeon)."]}